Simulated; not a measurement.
{"material": "amorphous Sn₀.₆Sc₀.₄O₁.₈ on 4H-SiC", "family": "amorphous insulators on GaN and silicon carbide", "design": {"channel": "4H-SiC", "host": "Sn", "guest": "Sc", "share": 0.4, "nitrogen": 0}, "what": "one periodic stack of amorphous Sn₀.₆Sc₀.₄O₁.₈ and 4H-SiC(0001), with two interfaces", "formula": "Sc14Sn21C120H24O75Si120", "method": "Quenched from the melt with the learned potential PET-MAD, and partly relaxed in r²SCAN with the channel's inner planes held. The barriers use this stack's line-up, HSE06 edges for the channel, and dielectric-dependent PBE0 edges for the vibrating glass. The channel is two mirrored halves, whose backs are capped with hydrogen and face each other across a gap.", "check_against_measurements": {"summary": "Barriers for holes were compared with 18 photoemission values from three groups, mostly of simple oxides on GaN. A change of insulator within one group's values was 0.63 eV off, against 1.03 eV for predicting no change, but among the metal oxides alone it was hardly better than predicting no change. Barriers for electrons failed the same check (1.6 eV off, no better than no change), and oxynitrides, the interface's own dipole and the other properties are unchecked.", "properties": {"barrier for holes": {"bar": "missed, with an error in a change of 0.63 eV, where 0.5 was allowed and predicting no change gives 1.03", "least_change_taken_as_resolved": "0.65 eV"}}, "failed": {"barrier for electrons": "an error in a change of 1.63 eV, against a bar of 0.50 and 1.60 for predicting no change"}}, "known_limit": "Against 12 measured cases on GaN and SiC, ten of this method's conduction edges were within about 0.8 eV, as often high as low. MgO's was about 3 eV too low, and that of an oxide of Al and Ti 1.5 eV too high. So a change in the barrier for electrons between insulators was no better than predicting none.", "caveats": ["By our own rule, a cell is partly crystallised if its cations' strongest Bragg peak is over half a perfect crystal's. Glassy ones have 0.15 to 0.4 of it, and some lie between.", "The hybrid's gaps of these glasses can miss those of real films by about 2 eV either way. Silica's is 9.9 eV against a measured 8.9 (Afanas'ev and Stesmans, 2000), and MgO's barriers on GaN are 2.3 eV for holes and 0.1 for electrons, against a measured 1.2 and 2.8 (Supardan and colleagues, 2019)."], "quench_ps": 13.8, "partly_crystallised": false, "strongest_bragg_peak_of_the_cations": 0.313, "barriers_ev": {"electrons": -1.707, "holes": 2.542}, "r2scan_gap_at_one_k_point_ev": 0.941, "largest_force_left_ev_angstrom": 0.077, "structure_from_learned_potential": {"lattice_angstrom": [[9.228, 5.328, 0.0], [-9.228, 5.328, 0.0], [0.0, 0.0, 45.72]], "sites_fractional": [["Si", 0.0025, 0.5049, 0.5991], ["Si", 0.168, 0.8378, 0.6007], ["Si", 0.0006, 0.0017, 0.5998], ["Si", 0.1689, 0.3391, 0.5999], ["Si", 0.3355, 0.6722, 0.5993], ["Si", 0.3336, 0.167, 0.6003], ["Si", 0.5009, 0.5023, 0.5999], ["Si", 0.6676, 0.838, 0.5995], ["Si", 0.5027, 0.0058, 0.6], ["Si", 0.6692, 0.3368, 0.5994], ["Si", 0.8333, 0.6713, 0.5989], ["Si", 0.8351, 0.1714, 0.5995], ["C", 0.168, 0.6721, 0.5856], ["C", 0.3338, 0.0026, 0.586], ["C", 0.1678, 0.1696, 0.5869], ["C", 0.3355, 0.5034, 0.5856], ["C", 0.5021, 0.8384, 0.5859], ["C", 0.5, 0.3339, 0.5861], ["C", 0.6662, 0.6694, 0.5856], ["C", 0.8358, 0.004, 0.5859], ["C", 0.6695, 0.1714, 0.5854], ["C", 0.8341, 0.5041, 0.5859], ["C", 0.0009, 0.8361, 0.5858], ["C", 0.0022, 0.3369, 0.5856], ["Si", 0.1669, 0.668, 0.5446], ["Si", 0.3333, 0.0003, 0.5448], ["Si", 0.1668, 0.1671, 0.5449], ["Si", 0.3337, 0.5005, 0.5446], ["Si", 0.5002, 0.8342, 0.5447], ["Si", 0.4997, 0.3329, 0.5447], ["Si", 0.6662, 0.667, 0.5445], ["Si", 0.8338, 0.0006, 0.5446], ["Si", 0.6671, 0.1675, 0.5445], ["Si", 0.8334, 0.5006, 0.5445], ["Si", 0.0002, 0.8336, 0.5446], ["Si", 0.0005, 0.3339, 0.5445], ["C", 0.1667, 0.5, 0.5307], ["C", 0.3333, 0.8333, 0.5307], ["C", 0.1667, 1.0, 0.5307], ["C", 0.3333, 0.3333, 0.5307], ["C", 0.5, 0.6667, 0.5307], ["C", 0.5, 0.1667, 0.5307], ["C", 0.6667, 0.5, 0.5307], ["C", 0.8333, 0.8333, 0.5307], ["C", 0.6667, 1.0, 0.5307], ["C", 0.8333, 0.3333, 0.5307], ["C", 0.0, 0.6667, 0.5307], ["C", 0.0, 0.1667, 0.5307], ["Si", 0.1667, 0.5, 0.4892], ["Si", 0.3333, 0.8333, 0.4892], ["Si", 0.1667, 1.0, 0.4892], ["Si", 0.3333, 0.3333, 0.4892], ["Si", 0.5, 0.6667, 0.4892], ["Si", 0.5, 0.1667, 0.4892], ["Si", 0.6667, 0.5, 0.4892], ["Si", 0.8333, 0.8333, 0.4892], ["Si", 0.6667, 1.0, 0.4892], ["Si", 0.8333, 0.3333, 0.4892], ["Si", 0.0, 0.6667, 0.4892], ["Si", 0.0, 0.1667, 0.4892], ["C", 0.1667, 0.6667, 0.4755], ["C", 0.3333, 0.0, 0.4755], ["C", 0.1667, 0.1667, 0.4755], ["C", 0.3333, 0.5, 0.4755], ["C", 0.5, 0.8333, 0.4755], ["C", 0.5, 0.3333, 0.4755], ["C", 0.6667, 0.6667, 0.4755], ["C", 0.8333, 0.0, 0.4755], ["C", 0.6667, 0.1667, 0.4755], ["C", 0.8333, 0.5, 0.4755], ["C", 0.0, 0.8333, 0.4755], ["C", 0.0, 0.3333, 0.4755], ["Si", 0.1667, 0.6667, 0.4342], ["Si", 0.3333, 0.0, 0.4342], ["Si", 0.1667, 0.1667, 0.4342], ["Si", 0.3333, 0.5, 0.4342], ["Si", 0.5, 0.8333, 0.4342], ["Si", 0.5, 0.3333, 0.4342], ["Si", 0.6667, 0.6667, 0.4342], ["Si", 0.8333, 0.0, 0.4342], ["Si", 0.6667, 0.1667, 0.4342], ["Si", 0.8333, 0.5, 0.4342], ["Si", 0.0, 0.8333, 0.4342], ["Si", 0.0, 0.3333, 0.4342], ["C", 1.0, 0.5, 0.4205], ["C", 0.1667, 0.8333, 0.4205], ["C", 0.0, 0.0, 0.4205], ["C", 0.1667, 0.3333, 0.4205], ["C", 0.3333, 0.6667, 0.4205], ["C", 0.3333, 0.1667, 0.4205], ["C", 0.5, 0.5, 0.4205], ["C", 0.6667, 0.8333, 0.4205], ["C", 0.5, 1.0, 0.4205], ["C", 0.6667, 0.3333, 0.4205], ["C", 0.8333, 0.6667, 0.4205], ["C", 0.8333, 0.1667, 0.4205], ["Si", 1.0, 0.5, 0.3791], ["Si", 0.1667, 0.8333, 0.3791], ["Si", 0.0, 0.0, 0.3791], ["Si", 0.1667, 0.3333, 0.3791], ["Si", 0.3333, 0.6667, 0.3791], ["Si", 0.3333, 0.1667, 0.3791], ["Si", 0.5, 0.5, 0.3791], ["Si", 0.6667, 0.8333, 0.3791], ["Si", 0.5, 1.0, 0.3791], ["Si", 0.6667, 0.3333, 0.3791], ["Si", 0.8333, 0.6667, 0.3791], ["Si", 0.8333, 0.1667, 0.3791], ["C", 0.1667, 0.6667, 0.3653], ["C", 0.3333, 0.0, 0.3653], ["C", 0.1667, 0.1667, 0.3653], ["C", 0.3333, 0.5, 0.3653], ["C", 0.5, 0.8333, 0.3653], ["C", 0.5, 0.3333, 0.3653], ["C", 0.6667, 0.6667, 0.3653], ["C", 0.8333, 0.0, 0.3653], ["C", 0.6667, 0.1667, 0.3653], ["C", 0.8333, 0.5, 0.3653], ["C", 0.0, 0.8333, 0.3653], ["C", 0.0, 0.3333, 0.3653], ["H", 0.1667, 0.6667, 0.3419], ["H", 0.3333, 0.0, 0.3419], ["H", 0.1667, 0.1667, 0.3419], ["H", 0.3333, 0.5, 0.3419], ["H", 0.5, 0.8333, 0.3419], ["H", 0.5, 0.3333, 0.3419], ["H", 0.6667, 0.6667, 0.3419], ["H", 0.8333, 0.0, 0.3419], ["H", 0.6667, 0.1667, 0.3419], ["H", 0.8333, 0.5, 0.3419], ["H", 0.0, 0.8333, 0.3419], ["H", 0.0, 0.3333, 0.3419], ["Si", 0.9959, 0.5007, 0.9992], ["Si", 0.1664, 0.8372, 0.9991], ["Si", 0.0, 0.0036, 0.9986], ["Si", 0.1618, 0.3369, 0.9978], ["Si", 0.3349, 0.6717, 0.9983], ["Si", 0.3336, 0.1712, 0.0006], ["Si", 0.4974, 0.5047, 0.9996], ["Si", 0.6704, 0.8372, 0.0001], ["Si", 0.503, 0.0025, 0.0002], ["Si", 0.6632, 0.3387, 0.999], ["Si", 0.8318, 0.6706, 0.0005], ["Si", 0.8323, 0.1683, 0.9999], ["C", 0.1655, 0.6691, 0.0121], ["C", 0.3338, 0.0026, 0.0133], ["C", 0.1663, 0.1712, 0.0126], ["C", 0.3301, 0.5024, 0.0128], ["C", 0.5015, 0.8361, 0.0137], ["C", 0.4983, 0.3378, 0.0137], ["C", 0.665, 0.668, 0.0142], ["C", 0.8348, 0.0033, 0.0139], ["C", 0.666, 0.1718, 0.0131], ["C", 0.8314, 0.5026, 0.0134], ["C", 0.0006, 0.8366, 0.0133], ["C", 0.9983, 0.3363, 0.0136], ["Si", 0.1665, 0.667, 0.0542], ["Si", 0.3332, 0.0002, 0.0549], ["Si", 0.1664, 0.1677, 0.0544], ["Si", 0.3325, 0.5003, 0.0543], ["Si", 0.5003, 0.8336, 0.0548], ["Si", 0.4998, 0.3343, 0.055], ["Si", 0.6661, 0.6667, 0.0551], ["Si", 0.8337, 0.0005, 0.0548], ["Si", 0.6666, 0.1677, 0.0547], ["Si", 0.833, 0.5001, 0.0548], ["Si", 0.0003, 0.834, 0.0547], ["Si", 0.0, 0.334, 0.0547], ["C", 0.1667, 0.5, 0.0687], ["C", 0.3333, 0.8333, 0.0687], ["C", 0.1667, 1.0, 0.0687], ["C", 0.3333, 0.3333, 0.0687], ["C", 0.5, 0.6667, 0.0687], ["C", 0.5, 0.1667, 0.0687], ["C", 0.6667, 0.5, 0.0687], ["C", 0.8333, 0.8333, 0.0687], ["C", 0.6667, 1.0, 0.0687], ["C", 0.8333, 0.3333, 0.0687], ["C", 0.0, 0.6667, 0.0687], ["C", 0.0, 0.1667, 0.0687], ["Si", 0.1667, 0.5, 0.1101], ["Si", 0.3333, 0.8333, 0.1101], ["Si", 0.1667, 1.0, 0.1101], ["Si", 0.3333, 0.3333, 0.1101], ["Si", 0.5, 0.6667, 0.1101], ["Si", 0.5, 0.1667, 0.1101], ["Si", 0.6667, 0.5, 0.1101], ["Si", 0.8333, 0.8333, 0.1101], ["Si", 0.6667, 1.0, 0.1101], ["Si", 0.8333, 0.3333, 0.1101], ["Si", 0.0, 0.6667, 0.1101], ["Si", 0.0, 0.1667, 0.1101], ["C", 0.1667, 0.6667, 0.1239], ["C", 0.3333, 0.0, 0.1239], ["C", 0.1667, 0.1667, 0.1239], ["C", 0.3333, 0.5, 0.1239], ["C", 0.5, 0.8333, 0.1239], ["C", 0.5, 0.3333, 0.1239], ["C", 0.6667, 0.6667, 0.1239], ["C", 0.8333, 0.0, 0.1239], ["C", 0.6667, 0.1667, 0.1239], ["C", 0.8333, 0.5, 0.1239], ["C", 0.0, 0.8333, 0.1239], ["C", 0.0, 0.3333, 0.1239], ["Si", 0.1667, 0.6667, 0.1652], ["Si", 0.3333, 0.0, 0.1652], ["Si", 0.1667, 0.1667, 0.1652], ["Si", 0.3333, 0.5, 0.1652], ["Si", 0.5, 0.8333, 0.1652], ["Si", 0.5, 0.3333, 0.1652], ["Si", 0.6667, 0.6667, 0.1652], ["Si", 0.8333, 0.0, 0.1652], ["Si", 0.6667, 0.1667, 0.1652], ["Si", 0.8333, 0.5, 0.1652], ["Si", 0.0, 0.8333, 0.1652], ["Si", 0.0, 0.3333, 0.1652], ["C", 1.0, 0.5, 0.1789], ["C", 0.1667, 0.8333, 0.1789], ["C", 0.0, 0.0, 0.1789], ["C", 0.1667, 0.3333, 0.1789], ["C", 0.3333, 0.6667, 0.1789], ["C", 0.3333, 0.1667, 0.1789], ["C", 0.5, 0.5, 0.1789], ["C", 0.6667, 0.8333, 0.1789], ["C", 0.5, 1.0, 0.1789], ["C", 0.6667, 0.3333, 0.1789], ["C", 0.8333, 0.6667, 0.1789], ["C", 0.8333, 0.1667, 0.1789], ["Si", 1.0, 0.5, 0.2203], ["Si", 0.1667, 0.8333, 0.2203], ["Si", 0.0, 0.0, 0.2203], ["Si", 0.1667, 0.3333, 0.2203], ["Si", 0.3333, 0.6667, 0.2203], ["Si", 0.3333, 0.1667, 0.2203], ["Si", 0.5, 0.5, 0.2203], ["Si", 0.6667, 0.8333, 0.2203], ["Si", 0.5, 1.0, 0.2203], ["Si", 0.6667, 0.3333, 0.2203], ["Si", 0.8333, 0.6667, 0.2203], ["Si", 0.8333, 0.1667, 0.2203], ["C", 0.1667, 0.6667, 0.2341], ["C", 0.3333, 0.0, 0.2341], ["C", 0.1667, 0.1667, 0.2341], ["C", 0.3333, 0.5, 0.2341], ["C", 0.5, 0.8333, 0.2341], ["C", 0.5, 0.3333, 0.2341], ["C", 0.6667, 0.6667, 0.2341], ["C", 0.8333, 0.0, 0.2341], ["C", 0.6667, 0.1667, 0.2341], ["C", 0.8333, 0.5, 0.2341], ["C", 0.0, 0.8333, 0.2341], ["C", 0.0, 0.3333, 0.2341], ["H", 0.1667, 0.6667, 0.2575], ["H", 0.3333, 0.0, 0.2575], ["H", 0.1667, 0.1667, 0.2575], ["H", 0.3333, 0.5, 0.2575], ["H", 0.5, 0.8333, 0.2575], ["H", 0.5, 0.3333, 0.2575], ["H", 0.6667, 0.6667, 0.2575], ["H", 0.8333, 0.0, 0.2575], ["H", 0.6667, 0.1667, 0.2575], ["H", 0.8333, 0.5, 0.2575], ["H", 0.0, 0.8333, 0.2575], ["H", 0.0, 0.3333, 0.2575], ["O", 0.315, 0.5062, 0.6856], ["O", 0.5316, 0.9721, 0.8882], ["O", 0.3241, 0.0274, 0.7545], ["Sn", 0.174, 0.9821, 0.6672], ["O", 0.636, 0.4675, 0.7425], ["O", 0.6747, 0.8467, 0.6349], ["O", 0.852, 0.0301, 0.6882], ["O", 0.347, 0.1743, 0.9642], ["O", 0.5082, 0.3447, 0.6818], ["O", 0.0516, 0.1846, 0.7507], ["Sn", 0.1008, 0.3903, 0.7649], ["Sn", 0.6807, 0.5095, 0.6624], ["O", 0.4756, 0.7917, 0.7932], ["O", 0.1786, 0.3521, 0.6359], ["Sn", 0.5028, 0.6775, 0.8244], ["O", 0.6434, 0.4939, 0.9119], ["Sc", 0.7906, 0.6716, 0.7232], ["Sc", 0.3626, 0.6675, 0.7145], ["O", 0.3289, 0.1632, 0.6373], ["O", 0.1875, 0.566, 0.7406], ["O", 0.1746, 0.1515, 0.6885], ["O", 0.6261, 0.6561, 0.7905], ["Sc", 0.6439, 0.6418, 0.8807], ["O", 0.1584, 0.1064, 0.8049], ["Sn", 0.8239, 0.8554, 0.6614], ["Sn", 0.8717, 0.3191, 0.8757], ["O", 0.5062, 0.6328, 0.7379], ["O", 0.8243, 0.3528, 0.917], ["O", 0.5375, 0.5076, 0.8435], ["Sn", 0.3477, 0.0046, 0.9438], ["O", 0.9761, 0.4881, 0.963], ["O", 0.8801, 0.1566, 0.9016], ["Sn", 0.9802, 0.1004, 0.7926], ["O", 0.6425, 0.8083, 0.8536], ["O", 0.4907, 0.509, 0.9632], ["Sn", 0.202, 0.1117, 0.881], ["O", 0.0837, 0.4285, 0.9004], ["O", 0.2275, 0.9293, 0.8669], ["O", 0.7644, 0.3821, 0.8036], ["Sn", 0.4596, 0.0788, 0.8643], ["O", 0.6721, 0.3433, 0.6358], ["Sc", 0.704, 0.1588, 0.81], ["O", 0.8381, 0.1729, 0.6349], ["Sn", 0.6294, 0.8279, 0.763], ["O", 0.4521, 0.313, 0.7925], ["Sn", 0.9741, 0.31, 0.938], ["O", 0.1835, 0.6706, 0.69], ["Sc", 0.353, 0.0983, 0.7943], ["O", 0.0037, 0.378, 0.687], ["O", 0.333, 0.6732, 0.6344], ["Sn", 0.1707, 0.5259, 0.6584], ["O", 0.2909, 0.4304, 0.7837], ["O", 0.0003, 0.9993, 0.9634], ["Sc", 0.3288, 0.3419, 0.6675], ["O", 0.4421, 0.5957, 0.9008], ["O", 0.8315, 0.674, 0.9646], ["Sn", 0.2593, 0.4411, 0.8832], ["O", 0.7995, 0.1349, 0.8474], ["O", 0.9836, 0.866, 0.6912], ["O", 0.8255, 0.6776, 0.6353], ["O", 0.9323, 0.5149, 0.8589], ["O", 0.821, 0.6785, 0.857], ["Sn", 0.0071, 0.5434, 0.7143], ["Sc", 0.0004, 0.0415, 0.7173], ["Sc", 0.464, 0.351, 0.9336], ["O", 0.6625, 0.2758, 0.8611], ["O", 0.5107, 0.0277, 0.6347], ["O", 0.9467, 0.6953, 0.915], ["O", 0.1472, 0.3392, 0.9621], ["O", 0.3695, 0.2001, 0.8505], ["O", 0.3063, 0.529, 0.8413], ["O", 0.0048, 0.5056, 0.6344], ["Sc", 0.7326, 0.472, 0.8408], ["O", 0.0022, 0.9917, 0.6363], ["Sc", 0.8981, 0.856, 0.933], ["O", 0.8348, 0.5387, 0.6928], ["Sc", 0.5105, 0.1658, 0.6628], ["O", 0.5045, 0.4918, 0.6356], ["O", 0.4927, 0.0608, 0.8202], ["Sn", 0.4835, 0.0519, 0.729], ["O", 0.3571, 0.0195, 0.6906], ["O", 0.982, 0.2873, 0.7999], ["O", 0.289, 0.2961, 0.9076], ["O", 0.7159, 0.8235, 0.9088], ["Sc", 0.3206, 0.3361, 0.8263], ["Sc", 0.0122, 0.7436, 0.8748], ["O", 0.6523, 0.3565, 0.9632], ["O", 0.8293, 0.1653, 0.9647], ["Sn", 0.7617, 0.3974, 0.7608], ["Sn", 0.719, 0.9791, 0.8814], ["O", 0.766, 0.0058, 0.789], ["O", 0.5151, 0.8809, 0.7301], ["O", 0.6784, 0.8295, 0.9649], ["O", 0.0191, 0.9514, 0.8959], ["O", 0.3912, 0.1225, 0.9083], ["O", 0.6238, 0.1785, 0.7615], ["O", 0.1576, 0.2544, 0.8576], ["O", 0.8198, 0.8646, 0.7414], ["O", 0.506, 0.0024, 0.964], ["Sn", 0.8285, 0.1957, 0.6766], ["Sn", 0.816, 0.5136, 0.9372], ["O", 0.3497, 0.6819, 0.9629], ["O", 0.166, 0.8458, 0.6364], ["O", 0.1735, 0.8488, 0.9625], ["O", 0.6891, 0.6808, 0.6852], ["Sn", 0.486, 0.4794, 0.7669], ["Sc", 0.5112, 0.6937, 0.9405], ["O", 0.9138, 0.3613, 0.7424], ["O", 0.6492, 0.1682, 0.695], ["O", 0.9207, 0.6114, 0.7467]]}, "structure_after_r2scan": {"lattice_angstrom": [[9.228, 5.328, 0.0], [-9.228, 5.328, 0.0], [0.0, 0.0, 45.72]], "sites_fractional": [["Si", 0.002, 0.5003, 0.5993], ["Si", 0.1679, 0.8327, 0.6004], ["Si", 0.0005, 0.997, 0.5998], ["Si", 0.1686, 0.3341, 0.5996], ["Si", 0.3352, 0.6675, 0.5996], ["Si", 0.3333, 0.1623, 0.6], ["Si", 0.5007, 0.4977, 0.6], ["Si", 0.6672, 0.8334, 0.5997], ["Si", 0.5024, 0.0007, 0.5997], ["Si", 0.6689, 0.3316, 0.5991], ["Si", 0.8332, 0.6662, 0.5987], ["Si", 0.8348, 0.1666, 0.5991], ["C", 0.1679, 0.6674, 0.5858], ["C", 0.3337, 0.9985, 0.586], ["C", 0.1674, 0.1653, 0.587], ["C", 0.3354, 0.4996, 0.5859], ["C", 0.5016, 0.8338, 0.5862], ["C", 0.5, 0.3301, 0.5863], ["C", 0.6662, 0.6655, 0.5859], ["C", 0.8354, 0.9995, 0.5861], ["C", 0.6692, 0.1669, 0.5855], ["C", 0.8341, 0.4998, 0.5862], ["C", 0.0007, 0.832, 0.5859], ["C", 0.0018, 0.3331, 0.5857], ["Si", 0.1669, 0.6671, 0.5446], ["Si", 0.3333, 0.9996, 0.5446], ["Si", 0.1667, 0.1663, 0.5447], ["Si", 0.3339, 0.5, 0.5446], ["Si", 0.5002, 0.8333, 0.5447], ["Si", 0.4996, 0.3322, 0.5446], ["Si", 0.666, 0.6663, 0.5445], ["Si", 0.8338, 0.9998, 0.5445], ["Si", 0.6671, 0.1668, 0.5443], ["Si", 0.8335, 0.4999, 0.5444], ["Si", 0.0001, 0.8329, 0.5445], ["Si", 0.0005, 0.3333, 0.5444], ["C", 0.1667, 0.5, 0.5307], ["C", 0.3333, 0.8333, 0.5307], ["C", 0.1667, 1.0, 0.5307], ["C", 0.3333, 0.3333, 0.5307], ["C", 0.5, 0.6667, 0.5307], ["C", 0.5, 0.1667, 0.5307], ["C", 0.6667, 0.5, 0.5307], ["C", 0.8333, 0.8333, 0.5307], ["C", 0.6667, 1.0, 0.5307], ["C", 0.8333, 0.3333, 0.5307], ["C", 0.0, 0.6667, 0.5307], ["C", 0.0, 0.1667, 0.5307], ["Si", 0.1667, 0.5, 0.4892], ["Si", 0.3333, 0.8333, 0.4892], ["Si", 0.1667, 1.0, 0.4892], ["Si", 0.3333, 0.3333, 0.4892], ["Si", 0.5, 0.6667, 0.4892], ["Si", 0.5, 0.1667, 0.4892], ["Si", 0.6667, 0.5, 0.4892], ["Si", 0.8333, 0.8333, 0.4892], ["Si", 0.6667, 1.0, 0.4892], ["Si", 0.8333, 0.3333, 0.4892], ["Si", 0.0, 0.6667, 0.4892], ["Si", 0.0, 0.1667, 0.4892], ["C", 0.1667, 0.6667, 0.4755], ["C", 0.3333, 0.0, 0.4755], ["C", 0.1667, 0.1667, 0.4755], ["C", 0.3333, 0.5, 0.4755], ["C", 0.5, 0.8333, 0.4755], ["C", 0.5, 0.3333, 0.4755], ["C", 0.6667, 0.6667, 0.4755], ["C", 0.8333, 0.0, 0.4755], ["C", 0.6667, 0.1667, 0.4755], ["C", 0.8333, 0.5, 0.4755], ["C", 0.0, 0.8333, 0.4755], ["C", 0.0, 0.3333, 0.4755], ["Si", 0.1667, 0.6667, 0.4342], ["Si", 0.3333, 0.0, 0.4342], ["Si", 0.1667, 0.1667, 0.4342], ["Si", 0.3333, 0.5, 0.4342], ["Si", 0.5, 0.8333, 0.4342], ["Si", 0.5, 0.3333, 0.4342], ["Si", 0.6667, 0.6667, 0.4342], ["Si", 0.8333, 0.0, 0.4342], ["Si", 0.6667, 0.1667, 0.4342], ["Si", 0.8333, 0.5, 0.4342], ["Si", 0.0, 0.8333, 0.4342], ["Si", 0.0, 0.3333, 0.4342], ["C", 1.0, 0.5, 0.4205], ["C", 0.1667, 0.8333, 0.4205], ["C", 0.0, 0.0, 0.4205], ["C", 0.1667, 0.3333, 0.4205], ["C", 0.3333, 0.6667, 0.4205], ["C", 0.3333, 0.1667, 0.4205], ["C", 0.5, 0.5, 0.4205], ["C", 0.6667, 0.8333, 0.4205], ["C", 0.5, 1.0, 0.4205], ["C", 0.6667, 0.3333, 0.4205], ["C", 0.8333, 0.6667, 0.4205], ["C", 0.8333, 0.1667, 0.4205], ["Si", 1.0, 0.5, 0.3791], ["Si", 0.1667, 0.8333, 0.3791], ["Si", 0.0, 0.0, 0.3791], ["Si", 0.1667, 0.3333, 0.3791], ["Si", 0.3333, 0.6667, 0.3791], ["Si", 0.3333, 0.1667, 0.3791], ["Si", 0.5, 0.5, 0.3791], ["Si", 0.6667, 0.8333, 0.3791], ["Si", 0.5, 1.0, 0.3791], ["Si", 0.6667, 0.3333, 0.3791], ["Si", 0.8333, 0.6667, 0.3791], ["Si", 0.8333, 0.1667, 0.3791], ["C", 0.1667, 0.6667, 0.3653], ["C", 0.3333, 0.0, 0.3653], ["C", 0.1667, 0.1667, 0.3653], ["C", 0.3333, 0.5, 0.3653], ["C", 0.5, 0.8333, 0.3653], ["C", 0.5, 0.3333, 0.3653], ["C", 0.6667, 0.6667, 0.3653], ["C", 0.8333, 0.0, 0.3653], ["C", 0.6667, 0.1667, 0.3653], ["C", 0.8333, 0.5, 0.3653], ["C", 0.0, 0.8333, 0.3653], ["C", 0.0, 0.3333, 0.3653], ["H", 0.1667, 0.6667, 0.3419], ["H", 0.3333, 0.0, 0.3419], ["H", 0.1667, 0.1667, 0.3419], ["H", 0.3333, 0.5, 0.3419], ["H", 0.5, 0.8333, 0.3419], ["H", 0.5, 0.3333, 0.3419], ["H", 0.6667, 0.6667, 0.3419], ["H", 0.8333, 0.0, 0.3419], ["H", 0.6667, 0.1667, 0.3419], ["H", 0.8333, 0.5, 0.3419], ["H", 0.0, 0.8333, 0.3419], ["H", 0.0, 0.3333, 0.3419], ["Si", 0.9956, 0.4974, 0.9997], ["Si", 0.1643, 0.8334, 0.9996], ["Si", 0.9985, 0.0, 0.9988], ["Si", 0.1616, 0.3339, 0.9983], ["Si", 0.3343, 0.6687, 0.9986], ["Si", 0.3327, 0.1681, 0.0008], ["Si", 0.4967, 0.5014, 0.0001], ["Si", 0.6687, 0.8339, 0.0002], ["Si", 0.502, 0.9994, 0.0005], ["Si", 0.6626, 0.3352, 0.9995], ["Si", 0.8309, 0.6673, 0.0007], ["Si", 0.8314, 0.1651, 0.0002], ["C", 0.1648, 0.6661, 0.0121], ["C", 0.3327, 0.9998, 0.0134], ["C", 0.1654, 0.168, 0.0125], ["C", 0.3297, 0.4998, 0.0129], ["C", 0.5007, 0.8336, 0.0138], ["C", 0.4975, 0.3347, 0.0137], ["C", 0.6646, 0.6653, 0.0141], ["C", 0.8336, 0.0004, 0.0138], ["C", 0.6654, 0.1688, 0.0132], ["C", 0.8311, 0.5, 0.0134], ["C", 0.9989, 0.8336, 0.0134], ["C", 0.9978, 0.3334, 0.0137], ["Si", 0.1663, 0.6663, 0.0544], ["Si", 0.3331, 0.9997, 0.055], ["Si", 0.1661, 0.1671, 0.0545], ["Si", 0.3323, 0.4998, 0.0545], ["Si", 0.5003, 0.8332, 0.0549], ["Si", 0.4996, 0.3338, 0.0551], ["Si", 0.6661, 0.6662, 0.0551], ["Si", 0.8335, 0.9999, 0.0549], ["Si", 0.6665, 0.1671, 0.0548], ["Si", 0.8328, 0.4997, 0.0549], ["Si", 0.9998, 0.8334, 0.0548], ["Si", 0.9999, 0.3334, 0.0549], ["C", 0.1667, 0.5, 0.0687], ["C", 0.3333, 0.8333, 0.0687], ["C", 0.1667, 1.0, 0.0687], ["C", 0.3333, 0.3333, 0.0687], ["C", 0.5, 0.6667, 0.0687], ["C", 0.5, 0.1667, 0.0687], ["C", 0.6667, 0.5, 0.0687], ["C", 0.8333, 0.8333, 0.0687], ["C", 0.6667, 1.0, 0.0687], ["C", 0.8333, 0.3333, 0.0687], ["C", 0.0, 0.6667, 0.0687], ["C", 0.0, 0.1667, 0.0687], ["Si", 0.1667, 0.5, 0.1101], ["Si", 0.3333, 0.8333, 0.1101], ["Si", 0.1667, 1.0, 0.1101], ["Si", 0.3333, 0.3333, 0.1101], ["Si", 0.5, 0.6667, 0.1101], ["Si", 0.5, 0.1667, 0.1101], ["Si", 0.6667, 0.5, 0.1101], ["Si", 0.8333, 0.8333, 0.1101], ["Si", 0.6667, 1.0, 0.1101], ["Si", 0.8333, 0.3333, 0.1101], ["Si", 0.0, 0.6667, 0.1101], ["Si", 0.0, 0.1667, 0.1101], ["C", 0.1667, 0.6667, 0.1239], ["C", 0.3333, 0.0, 0.1239], ["C", 0.1667, 0.1667, 0.1239], ["C", 0.3333, 0.5, 0.1239], ["C", 0.5, 0.8333, 0.1239], ["C", 0.5, 0.3333, 0.1239], ["C", 0.6667, 0.6667, 0.1239], ["C", 0.8333, 0.0, 0.1239], ["C", 0.6667, 0.1667, 0.1239], ["C", 0.8333, 0.5, 0.1239], ["C", 0.0, 0.8333, 0.1239], ["C", 0.0, 0.3333, 0.1239], ["Si", 0.1667, 0.6667, 0.1652], ["Si", 0.3333, 0.0, 0.1652], ["Si", 0.1667, 0.1667, 0.1652], ["Si", 0.3333, 0.5, 0.1652], ["Si", 0.5, 0.8333, 0.1652], ["Si", 0.5, 0.3333, 0.1652], ["Si", 0.6667, 0.6667, 0.1652], ["Si", 0.8333, 0.0, 0.1652], ["Si", 0.6667, 0.1667, 0.1652], ["Si", 0.8333, 0.5, 0.1652], ["Si", 0.0, 0.8333, 0.1652], ["Si", 0.0, 0.3333, 0.1652], ["C", 1.0, 0.5, 0.1789], ["C", 0.1667, 0.8333, 0.1789], ["C", 0.0, 0.0, 0.1789], ["C", 0.1667, 0.3333, 0.1789], ["C", 0.3333, 0.6667, 0.1789], ["C", 0.3333, 0.1667, 0.1789], ["C", 0.5, 0.5, 0.1789], ["C", 0.6667, 0.8333, 0.1789], ["C", 0.5, 1.0, 0.1789], ["C", 0.6667, 0.3333, 0.1789], ["C", 0.8333, 0.6667, 0.1789], ["C", 0.8333, 0.1667, 0.1789], ["Si", 1.0, 0.5, 0.2203], ["Si", 0.1667, 0.8333, 0.2203], ["Si", 0.0, 0.0, 0.2203], ["Si", 0.1667, 0.3333, 0.2203], ["Si", 0.3333, 0.6667, 0.2203], ["Si", 0.3333, 0.1667, 0.2203], ["Si", 0.5, 0.5, 0.2203], ["Si", 0.6667, 0.8333, 0.2203], ["Si", 0.5, 1.0, 0.2203], ["Si", 0.6667, 0.3333, 0.2203], ["Si", 0.8333, 0.6667, 0.2203], ["Si", 0.8333, 0.1667, 0.2203], ["C", 0.1667, 0.6667, 0.2341], ["C", 0.3333, 0.0, 0.2341], ["C", 0.1667, 0.1667, 0.2341], ["C", 0.3333, 0.5, 0.2341], ["C", 0.5, 0.8333, 0.2341], ["C", 0.5, 0.3333, 0.2341], ["C", 0.6667, 0.6667, 0.2341], ["C", 0.8333, 0.0, 0.2341], ["C", 0.6667, 0.1667, 0.2341], ["C", 0.8333, 0.5, 0.2341], ["C", 0.0, 0.8333, 0.2341], ["C", 0.0, 0.3333, 0.2341], ["H", 0.1667, 0.6667, 0.2575], ["H", 0.3333, 0.0, 0.2575], ["H", 0.1667, 0.1667, 0.2575], ["H", 0.3333, 0.5, 0.2575], ["H", 0.5, 0.8333, 0.2575], ["H", 0.5, 0.3333, 0.2575], ["H", 0.6667, 0.6667, 0.2575], ["H", 0.8333, 0.0, 0.2575], ["H", 0.6667, 0.1667, 0.2575], ["H", 0.8333, 0.5, 0.2575], ["H", 0.0, 0.8333, 0.2575], ["H", 0.0, 0.3333, 0.2575], ["O", 0.3102, 0.4901, 0.6858], ["O", 0.5312, 0.9492, 0.887], ["O", 0.327, 0.0025, 0.7554], ["Sn", 0.1736, 0.9718, 0.6662], ["O", 0.6346, 0.4459, 0.7431], ["O", 0.6731, 0.8377, 0.6354], ["O", 0.8461, 0.0124, 0.6883], ["O", 0.3467, 0.1694, 0.9641], ["O", 0.5074, 0.334, 0.682], ["O", 0.0533, 0.162, 0.7506], ["Sn", 0.0982, 0.366, 0.7647], ["Sn", 0.6791, 0.4967, 0.6617], ["O", 0.4781, 0.7712, 0.7937], ["O", 0.1774, 0.3428, 0.6359], ["Sn", 0.5061, 0.6566, 0.8246], ["O", 0.6464, 0.483, 0.9125], ["Sc", 0.7883, 0.6502, 0.7229], ["Sc", 0.3586, 0.6479, 0.7146], ["O", 0.3278, 0.1541, 0.6374], ["O", 0.1845, 0.5431, 0.7413], ["O", 0.174, 0.1381, 0.6886], ["O", 0.6226, 0.6303, 0.7904], ["Sc", 0.6465, 0.6249, 0.8816], ["O", 0.1483, 0.0713, 0.8055], ["Sn", 0.8228, 0.8408, 0.6606], ["Sn", 0.8671, 0.3002, 0.8763], ["O", 0.5002, 0.6088, 0.7383], ["O", 0.8283, 0.3451, 0.9173], ["O", 0.5387, 0.4864, 0.8437], ["Sn", 0.3431, 0.9968, 0.9446], ["O", 0.9763, 0.4816, 0.9632], ["O", 0.8741, 0.1401, 0.9019], ["Sn", 0.9787, 0.0738, 0.7915], ["O", 0.6459, 0.7899, 0.8533], ["O", 0.4902, 0.5039, 0.9635], ["Sn", 0.2049, 0.0932, 0.8809], ["O", 0.0848, 0.4112, 0.9004], ["O", 0.2272, 0.908, 0.8664], ["O", 0.7617, 0.3569, 0.8036], ["Sn", 0.4595, 0.0587, 0.8643], ["O", 0.6704, 0.3324, 0.6359], ["Sc", 0.7042, 0.1339, 0.8087], ["O", 0.8379, 0.1639, 0.6346], ["Sn", 0.6266, 0.8032, 0.7626], ["O", 0.4467, 0.2877, 0.7925], ["Sn", 0.9757, 0.3033, 0.9388], ["O", 0.1797, 0.6525, 0.6911], ["Sc", 0.3471, 0.0718, 0.7951], ["O", 0.9994, 0.3598, 0.6866], ["O", 0.3321, 0.665, 0.635], ["Sn", 0.1689, 0.5143, 0.6578], ["O", 0.2876, 0.4057, 0.7839], ["O", 0.9984, 0.993, 0.9633], ["Sc", 0.3279, 0.33, 0.6664], ["O", 0.4422, 0.5742, 0.9016], ["O", 0.8318, 0.6677, 0.9644], ["Sn", 0.2593, 0.4214, 0.8836], ["O", 0.7962, 0.1175, 0.8471], ["O", 0.9846, 0.852, 0.6906], ["O", 0.825, 0.6677, 0.6355], ["O", 0.9317, 0.4939, 0.8584], ["O", 0.8208, 0.6574, 0.8571], ["Sn", 0.0027, 0.5203, 0.7142], ["Sc", 0.998, 0.0238, 0.716], ["Sc", 0.4656, 0.3477, 0.9346], ["O", 0.6588, 0.2599, 0.8631], ["O", 0.5097, 0.0175, 0.6347], ["O", 0.9491, 0.6821, 0.9149], ["O", 0.1487, 0.3349, 0.9624], ["O", 0.3675, 0.1771, 0.8496], ["O", 0.3104, 0.5109, 0.8418], ["O", 0.0034, 0.4985, 0.6349], ["Sc", 0.7313, 0.4513, 0.8408], ["O", 0.0023, 0.9833, 0.6366], ["Sc", 0.9031, 0.8467, 0.9335], ["O", 0.8303, 0.5186, 0.6929], ["Sc", 0.5087, 0.1539, 0.6623], ["O", 0.5039, 0.4837, 0.636], ["O", 0.4952, 0.0427, 0.8202], ["Sn", 0.4824, 0.0315, 0.7284], ["O", 0.3552, 0.0068, 0.6909], ["O", 0.9809, 0.2603, 0.7995], ["O", 0.2897, 0.277, 0.9075], ["O", 0.7177, 0.8081, 0.9086], ["Sc", 0.3234, 0.3186, 0.8267], ["Sc", 0.0133, 0.7236, 0.8747], ["O", 0.6519, 0.3512, 0.9634], ["O", 0.8291, 0.1609, 0.9648], ["Sn", 0.7597, 0.3744, 0.7608], ["Sn", 0.7207, 0.9616, 0.881], ["O", 0.7655, 0.9791, 0.7894], ["O", 0.5137, 0.8601, 0.7308], ["O", 0.6741, 0.8228, 0.9649], ["O", 0.0198, 0.9374, 0.8953], ["O", 0.3892, 0.1016, 0.9076], ["O", 0.6259, 0.1564, 0.7606], ["O", 0.1604, 0.2367, 0.8575], ["O", 0.8175, 0.8423, 0.7417], ["O", 0.5035, 0.9981, 0.9642], ["Sn", 0.8243, 0.178, 0.6758], ["Sn", 0.8181, 0.5042, 0.938], ["O", 0.3498, 0.6773, 0.9631], ["O", 0.1666, 0.8362, 0.6363], ["O", 0.1683, 0.843, 0.9629], ["O", 0.6908, 0.6673, 0.6855], ["Sn", 0.4818, 0.4541, 0.7667], ["Sc", 0.509, 0.6869, 0.9408], ["O", 0.9127, 0.3394, 0.7426], ["O", 0.646, 0.1496, 0.6949], ["O", 0.9175, 0.5881, 0.7467]]}, "definitions": "The barrier for holes is the channel's valence edge less the insulator's, and that for electrons is the insulator's conduction edge less the channel's. By our own rule, the glass's valence edge passes over one filled level for every 20 anions, which in oxides usually puts it 0.2 to 0.7 eV under the highest, and with nitrogen can put it further. Its conduction edge passes over up to as many empty levels that are spread over fewer than ten atoms.", "run_times": ["r²SCAN and HSE06 on the channel's crystal (8 atoms): 8 s on 16 vCPUs (Intel Xeon).", "melt, quench and vibrations of the glass with PET-MAD, 6 runs (112 atoms): 2,767 to 2,899 s each on 4 vCPUs (AMD EPYC).", "r²SCAN relaxation of the glass in the DFT code, 6 runs (112 atoms): 122 to 1,559 s each on 16 vCPUs (AMD EPYC, Intel Xeon).", "levels of the glass in the DFT code, once with HSE06 and twice with dielectric-dependent PBE0, 6 runs (112 atoms): 342 to 696 s each on 16 vCPUs (AMD EPYC, Intel Xeon).", "melt and quench of the insulator on the channel with PET-MAD, 10 runs (278 atoms): 900 to 1,630 s each on 16 vCPUs (AMD EPYC, Intel Xeon).", "r²SCAN relaxation of the stack in the DFT code, 10 runs (374 atoms): 197 to 1,348 s each on 16 vCPUs (Intel Xeon)."]}